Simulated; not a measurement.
{"formula": "In3GaN4", "space_group": "Cm", "property": "point defect", "of": {"defect": "V on Ga's site"}, "method": {"name": "r²SCAN supercell at one k-point, searched from several starting structures in PBEsol, relaxed in VASP, given its energies by single points in our DFT code, corrected for its size, and set against HSE06's band edges, with VASP's changes of energy in a larger supercell of 144 atoms", "program": "VASP 6.6.1 for the supercells' structures, with our DFT code for their energies, our DFT code for the band edges and the permittivity, and pydefect 0.10.1 for the correction", "known_error": "Twenty-nine levels of Ti to Cu, nearly all in tetrahedral semiconductors, were 0.2 eV from measured ones on average, but both in gaps of over 3.5 eV were 0.8 too high; formation energies were 0.5 eV off for Schottky and Frenkel pairs, nearly all in halides, and a like calculation of neutral oxygen vacancies was 0.8 eV off; those tests had no larger supercell. All those tests but the oxygen vacancies' had VASP's energies for the supercells, and not our DFT code's. The cells weren't relaxed again in our DFT code, which would usually change the energies only slightly."}, "notes": ["Charges from +2 to 0 were calculated, in a supercell of 72 atoms whose images lie 10.3 Å apart. There, at one mean-value k-point, away from Γ, VASP relaxed 14 defect structures with PBEsol, and then, with r²SCAN, the best at each charge that the defect held. A relaxation stops, often at its first step in the second functional, once it is predicted to gain under 4 meV more in the first or 8 meV in the second, and that gain is counted. One that runs out of steps may have up to 50 meV left. The size correction (after Kumagai and Oba) uses a static permittivity of 11.9 to 13.2 by axis, from our DFT code's perturbation theory with r²SCAN. That functional gives this crystal a direct gap of only 0.33 eV, so the permittivity is a rough one, from a coarse k-mesh that avoids the points of high symmetry.", "Only the nearest neighbours are listed, so longer bonds may be left out."], "caution": "Some of these results are doubtful; see the notes after them.", "structure": {"cell": {"a": 12.681, "b": 3.449, "c": 5.992, "beta": 117.93}, "sites": [["In", "2a", 0, 0, 0], ["In", "2a", 0.2441, 0, 0.9068], ["In", "2a", 0.4888, 0, 0.4893], ["Ga", "2a", 0.7457, 0, 0.4176], ["N", "2a", 0.1947, 0, 0.2137], ["N", "2a", 0.4337, 0, 0.0975], ["N", "2a", 0.6827, 0, 0.6624], ["N", "2a", 0.9213, 0, 0.5933]], "relaxed_in": "r²SCAN", "starting_structure": "an ordered model of a disordered alloy, made by putting other elements into a structure from the Materials Project or the Crystallography Open Database and relaxing it with the learned potential PET-OMat"}, "values": {"host_band_gap_eV": 1.01, "stable_charges": [2, 1, 0], "further_charges_may_be_stable": true, "transition_levels": [{"charges": "+2/+1", "above_valence_band_eV": 0.98, "below_conduction_band_eV": 0.03, "kind": "shallow donor"}, {"charges": "+1/0", "above_valence_band_eV": 1.0, "below_conduction_band_eV": 0.01, "kind": "shallow donor"}], "formation_energy_with_fermi_level_at_valence_band_top_eV": {"+2": -2.1, "+1": -1.11, "0": -0.11}, "formation_energy_with_fermi_level_in_mid_gap_eV": -1.09, "growth_for_these_energies": {"chemical_potentials_from_elements_at_0_K_eV": {"V": -2.51, "Ga": -1.11}, "in_equilibrium_with": ["the phases into which the crystal would decompose, in its place", "elemental In", "solid GaN from the Materials Project", "solid VN from the Materials Project"]}}, "ground_state": {"method": "r²SCAN", "program": "our DFT code", "energy_above_hull_meV_per_atom": 47, "magnetic_order": "none"}, "notes_on_the_results": {"notes": ["Its formation energy is below zero at every Fermi level, so either the crystal takes up this defect in bulk, or a competing phase that would limit it isn't listed.", "Aligned by the mean electrostatic potential, HSE06's valence-band top lies 0.49 eV below r²SCAN's, and its conduction-band bottom 0.18 eV above r²SCAN's, whose gap is 0.34 eV with the supercell's settings. Unless it is said below, a deep level stays put while those edges move, so its depth changes by that edge's shift.", "The formation energies and levels are from single points in our DFT code with r²SCAN, at the same k-point, on the structures that VASP relaxed: the perfect cell's and the defect's at a charge of +2. The elements' energies are our DFT code's too, as the chemical potentials are. The structures, the spins, the orbitals that decide which states count, the band masses and the changes in the larger supercell are VASP's. So are r²SCAN's own gap and band edges above.", "With r²SCAN, VASP also relaxed the states that are stable or nearly so in a larger supercell, of 144 atoms whose images lie 13.2 Å apart, and corrected them likewise. That changed their energies by −0.01 eV at +2. The results include those changes, while the structures and any other state's energy are the first cell's. Counting from the valence-band top, the first cell alone gave (+2/+1) shallow, about 0.028 eV from the conduction-band bottom by a hydrogen-like model; (+1/0) shallow, under 0.01 eV from the conduction-band bottom by a hydrogen-like model.", "The level (+2/+1) is shallow: no deeper state of its electron was found by a search that began in PBEsol, and a hydrogen-like model with a calculated band mass of 0.082 free-electron masses binds it by roughly 0.028 eV. The level (+1/0) is shallow: no deeper state of its electron was found by a search that began in PBEsol, and a hydrogen-like model with a calculated band mass of 0.082 free-electron masses binds it by under 0.01 eV.", "At a charge of +2, it has 4 N at 1.82 to 1.90 Å, where Ga had 4 N at 1.97 to 2.04 Å.", "By these energies the crystal can't form from N₂ at 1000 K and 1 bar (−1.03 eV for N), so, of the growths that its competing phases allow, the one that needs the least of that gas is taken, whether or not it is the best. These energies put the crystal 47 meV per atom above its competing phases of other formulas, so it is taken as level with them, which narrows the chemical potentials' range or fixes them.", "Where V has a partly filled d or f shell, its levels are less sure, since r²SCAN misplaces such a shell. No run was made at a negative charge, since the search stops where PBEsol shows no level of the defect's own for more electrons, so such a state isn't ruled out.", "The remaining notes are on the crystal's structure and ground state.", "Another structure of this formula, one from the Materials Project in space group P6_3mc, lies 26 meV per atom below the crystal.", "In r²SCAN, a gap as narrow as this crystal's is often half the real one, or less."]}, "run_times": {"this_property": ["Our DFT code, r²SCAN single point, 3 runs: from 6 s (8 atoms, 80 k-points) to 30 s (72 atoms, 1 k-point) on 4 vCPUs (Intel Xeon), summing to 64 s.", "Our DFT code, HSE06 single point with band energies (8 atoms, 135 k-points, bands at 1 k-point): 65 s on 16 vCPUs (AMD EPYC).", "Our DFT code, r²SCAN single point with band energies (8 atoms, 225 k-points, bands at 4 k-points): 16 s on 4 vCPUs (Intel Xeon).", "Our DFT code, r²SCAN DFPT permittivity and Born charges with their ground state (8 atoms, 80 k-points): 64 s on 16 vCPUs (AMD EPYC).", "Our DFT code, r²SCAN DFPT Γ-point phonons with their ground state (8 atoms, 80 k-points): 5.4 min on 16 vCPUs (AMD EPYC).", "pydefect, finite-size charge corrections, 10 runs: 2 to 4 s each on 4 vCPUs, summing to 24 s.", "Its runs, timed or not, include those on the perfect crystal, and any on an element, but not those behind its hull of competing phases."]}}